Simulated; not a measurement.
{"formula": "Ba2Pt4ZnGa3", "space_group": "P-4m2", "property": "plasma frequency and Fermi velocity", "method": {"name": "r²SCAN", "program": "The DFT code and BoltzTraP2 26.3.1", "known_error": "In our tests on 28 metals, its plasma frequencies missed the measured ones by 13% in the median and were mostly too high, most of all in the magnets Fe and FeSn, at 1.7 and 2.6 times the measured."}, "notes": ["BoltzTraP2 interpolated the bands from 252 irreducible k-points. The sums over the Fermi surface are at 300 K, without spin–orbit coupling. The plasma frequency is Drude's, unscreened. All electrons are taken to have one mean free path λ, which isn't calculated. Correlations that make electrons heavier are left out."], "structure": {"cell": {"a": 4.487, "c": 10.384}, "sites": [["Ba", "2g", 0, 0.5, 0.249], ["Pt", "1a", 0, 0, 0], ["Pt", "1b", 0.5, 0.5, 0], ["Pt", "2g", 0, 0.5, 0.6272], ["Zn", "1c", 0.5, 0.5, 0.5], ["Ga", "1d", 0, 0, 0.5], ["Ga", "2g", 0, 0.5, 0.8811]], "relaxed_in": "r²SCAN", "starting_structure": "a calculated one from the Alexandria database"}, "values": {"plasma_frequency_eV": 4.66, "rms_fermi_velocity_1e5_m_per_s": 6.36, "resistivity_times_mean_free_path_1e-16_ohm_m2": 14.9, "lowest_plasma_frequency_eV": 3.28, "highest_plasma_frequency_eV": 5.22, "resistivity_times_mean_free_path_along_best_axis_1e-16_ohm_m2": 11.9, "resistivity_times_mean_free_path_along_worst_axis_1e-16_ohm_m2": 30.3}, "ground_state": {"method": "r²SCAN", "program": "dft", "energy_above_hull_meV_per_atom": 34, "magnetic_order": "none"}, "notes_on_the_results": {"notes": ["The plasma frequency is 5.22 eV in the ab plane and 3.28 along c, with a root mean square of 4.66. On their own k-mesh, these sums have 0.43 states per eV and atom at the Fermi level.", "The resistivity times λ is 11.9 × 10⁻¹⁶ Ω m² in the ab plane and 30.3 along c, with a harmonic mean of 14.9."]}, "run_times": {"this_property": ["r²SCAN single point with band energies (10 atoms, 216 k-points, bands at 50 k-points): 35 s on 4 vCPUs (AMD EPYC).", "r²SCAN single point with band energies, 4 runs (10 atoms, 216 k-points): from 17 s (bands at 105 k-points) to 37 s (bands at 252 k-points) on 16 vCPUs (AMD EPYC), summing to 2.1 min.", "BoltzTraP2, band interpolation and Boltzmann transport, 3 runs (10 atoms, 9 bands): from 6 s (105 irreducible k-points) to 8 s (50 irreducible k-points) on 4 vCPUs (AMD EPYC), summing to 21 s.", "Together these used 37 vCPU-minutes."]}}